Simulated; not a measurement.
{"formula": "K2Ge3Te5", "space_group": "C2/m", "property": "refractive index and optical absorption", "method": {"name": "r²SCAN with spin–orbit coupling, by independent particles, with the shift that would give HSE06's gap without the coupling, and without excitons, local fields or phonons", "program": "dft", "known_error": "In our tests it missed 15 measured gaps of compounds of Tl, Pb or Bi by 0.4 eV on average, mostly too low, and eight refractive indices were 4% too high."}, "notes": ["Each transition is smeared by 0.1 eV, which limits how well an onset is placed."], "caution": "Some of these results are doubtful; see the notes after them.", "structure": {"cell": {"a": 16.181, "b": 4.276, "c": 11.23, "beta": 121.2}, "sites": [["K", "4i", 0.1748, 0, 0.748], ["Ge", "2a", 0, 0, 0], ["Ge", "4i", 0.4415, 0, 0.688], ["Te", "2d", 0, 0.5, 0.5], ["Te", "4i", 0.1598, 0, 0.2975], ["Te", "4i", 0.4, 0, 0.0616]], "relaxed_in": "r²SCAN+rVV10", "starting_structure": "a calculated one from the Alexandria database"}, "values": {"refractive_index_at_long_wavelengths": 3.95, "electronic_permittivity": 16.5, "refractive_index_at_589_nm": 3.1, "refractive_index_at_589_nm_by_polarisation": {"at 15° from c": 2.64, "at 47° from a": 3.23, "along b": 3.4}, "birefringence_at_long_wavelengths": 2.233, "birefringence_at_589_nm": 0.764, "abbe_number": null, "onset_of_direct_absorption_at_1_per_μm_eV": 0.4, "onset_above_band_gap_eV": 0.12, "onset_of_direct_absorption_at_10_per_μm_eV": 1.22, "direct_absorption_at_589_nm_per_μm": 22, "efficiency_of_an_ideal_solar_cell_0.5_μm_thick_by_direct_absorption_percent": 4.2}, "ground_state": {"method": "r²SCAN+rVV10", "program": "dft", "energy_above_hull_meV_per_atom": 45, "magnetic_order": "none"}, "notes_on_the_results": {"notes": ["Every transition is moved up by 0.15 eV, which without the coupling would make the least direct gap 0.39 eV, as in HSE06. The coupling narrows r²SCAN's least direct gap by 0.03 eV, to 0.22 eV, which the shift makes 0.36 eV. It leaves r²SCAN's band gap as it is, so the band gap is taken as the 0.28 eV in HSE06.", "Some polarisation reaches 1 per μm at 0.36 eV, and at 0.91 eV all of them do, a spread of 0.54 eV. The first polarisation lies at 10° from c and the last nearly perpendicular to the bc plane, 86° apart.", "Up to 7 eV, the mean ε₂, smoothed by 0.1 eV, has peaks of 12 at 1.6 eV and 13 at 3.5 eV.", "Light of 589 nm lies above the direct gap, so the index there is the real part of a complex one, which we haven't tested and which can change fast with the wavelength. The mean index rises by 0.6218 from 656 to 486 nm, for an Abbe number of 3.4, which doesn't count, since the crystal absorbs at or near those wavelengths.", "The mean indices, the absorption, its onsets and the efficiency are from n and k averaged over the three principal polarisations, whose permittivities are the eigenvalues of the complex tensor. The electronic permittivity is the mean of those eigenvalues in the static limit, and so needn't be the mean index squared. At 589 nm the three polarisations have indices of 2.68, 3.20 and 3.40, and coefficients 4πk/λ of 43, 8.5 and 14 per μm. The principal polarisations aren't all linear here, so their indices differ from those of linear ones, which give the birefringence. The onsets that are given for single polarisations are for linear ones, which needn't be these. Where the polarisations differ much, a real film or powder can be far from their mean, depending on its grains' size and orientation.", "Sunlight (AM1.5G) offers 69.0 mA/cm² above the band gap of 0.28 eV, of which a film 500 nm thick on a mirror, with no reflection at its front, absorbs 66.9 by direct transitions. With only the radiative loss of a perfect absorber with that gap, a film's efficiency would be 4.2%.", "Without the coupling, by the same functional and shift, absorption would reach 1 per μm at 0.44 eV, which is 0.16 eV above its band gap of 0.28 eV; the spread between polarisations would be 0.57 eV; at 589 nm the absorption would be 21 per μm and the index 3.11; a film's efficiency would be 4.2%.", "The onsets share the error of HSE06's gap. In our tests on 27 semiconductors to which it gave under 1 eV, HSE06 missed the measured gap by 0.2 eV on average.", "The remaining notes are on the crystal's structure and ground state.", "In r²SCAN+rVV10, a gap as narrow as this crystal's is often half the real one, or less."]}, "run_times": {"this_property": ["r²SCAN single point, 2 runs (10 atoms): 11 s (36 k-points) and 25 s (135 k-points) on 4 vCPUs (Intel Xeon).", "r²SCAN single point with band energies, 3 runs (10 atoms, 81 k-points): from 5 s (bands at 45 k-points) to 18 s (bands at 133 k-points) on 16 vCPUs, summing to 35 s.", "r²SCAN single point with band energies (10 atoms, 81 k-points, bands at 10 k-points): 26 s on 4 vCPUs (Intel Xeon).", "HSE06 single point with band energies, 3 runs (10 atoms, 54 k-points): from 43 s (bands at 9 k-points) to 67 s (bands at 10 k-points) on 16 vCPUs (Intel Xeon), summing to 2.6 min.", "r²SCAN+SOC single point with band energies (10 atoms, 54 k-points, with a search for the band edges over many further k-points): 26 s on 16 vCPUs (Intel Xeon).", "r²SCAN+SOC ground state and band symmetries (10 atoms, 6×6×6 k-mesh): 3.8 min on 16 vCPUs (Intel Xeon).", "r²SCAN+SOC single point with independent-particle optics (10 atoms, 108 k-points, 864-point k-mesh for the optics, 256 bands): 9.0 min on 16 vCPUs (Intel Xeon).", "r²SCAN single point with independent-particle optics (10 atoms, 108 k-points, 864-point k-mesh for the optics, 128 bands): 70 s on 16 vCPUs (Intel Xeon).", "r²SCAN single point with independent-particle optics (10 atoms, 108 k-points, 128 bands, k·p interpolation between the k-points): 2.5 min on 4 vCPUs (Intel Xeon).", "Together these used 4.9 vCPU-hours."]}}